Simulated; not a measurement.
{"step": "CH2C* → CHC* + H*", "face": "RhAl(110)", "about": "Part of a network of reactions for the thermal atomic layer deposition of RhAl on itself. The slab was cut from the crystal at rev-vdW-DF2's lattice (a = 2.990 Å), and is 6.4 Å thick, with its lowest 50% of atoms held and Al and Rh outermost. In rev-vdW-DF2 it had the lowest surface energy of 8 endings of 5 low-index faces that aren't polar, each in its smallest cell, at chemical potentials midway between those of the film's equilibria with its two neighbouring solids. In rev-vdW-DF2's tests of this slab with Cl, CO and an adatom, a finer k-mesh than the energies' moved an energy of adsorption by up to 0.04 eV (2.3%), a wider cell (where the site was the same) by 0.009 eV (0.5%), and more held layers by 0.06 eV (3.7%), where the percentages are of those energies' mean size.", "method": "Plane-wave PAW DFT in our DFT code. rev-vdW-DF2 made the structures and vibrations, from starts that learned potentials proposed, and r²SCAN+rVV10, optB88-vdW and RPBE are single points on those structures. optB88-vdW is close kin to rev-vdW-DF2, so their agreement shows little, and RPBE has no dispersion, so it binds large fragments too weakly. A star marks what is adsorbed. Each fragment is alone in its cell on a clean face, where a film that grows is crowded and rough. Energies are electronic, with no zero-point energy unless they say so. The slab is Al32Rh32, with its lowest 32 atoms held, in a cell of 1.01 nm² by 22.5 Å, with a dipole correction. Its k-mesh is 2×2 shifted for structures and 3×3 for energies, which are extrapolated from a Gaussian smearing of 0.2 eV. Each energy had a search for lower electronic states. rev-vdW-DF2's also tested for a magnet, and the other methods have spin only where it found one. Wavenumbers are with the slab held still, so by the reduced mass the stretch of a bond to one of its atoms is too low, by up to about half where that atom is much the lighter. Reactants and products are each at their lowest found, and apart, from runs that aren't among those timed here. Atoms count as bonded within 1.22 times the sum of their covalent radii plus 0.1 Å, and hollows of different stacking aren't told apart.", "search": "The learned potential PET-MAD began 18 scans and 40 guesses with the bonds half made, and refined the lowest, which it also tried at 24 other places. Another learned potential climbed from 32 copies of the lowest tops. DFT tried 4 of the lowest paths, and a lower one may exist. Moves between sites and conformers are taken to be faster than the step. One calculator jumped between all these structures, which is the likely cause of any warning on its trajectory's energy.", "known_errors": ["Against 15 barriers of small molecules on Ru, Rh, Ir and NiAl, derived from measurements (three are those of functionals that match molecular beams, one of them RPBE), the mean absolute error was 0.41 eV (46% of the mean size) in rev-vdW-DF2, 0.50 (55%) in r²SCAN+rVV10, 0.35 (39%) in optB88-vdW and 0.16 (18%) in RPBE. On average rev-vdW-DF2 put the 7 from the gas 0.56 eV (77%) too low, the 5 splittings on the surface 0.29 eV (31%) too low and the 3 recombinations 0.28 eV (22%) too high. In rev-vdW-DF2, 29 differences between them of over 0.2 eV (0.87 on average) were 58% off, and 86% had the right sign. So rev-vdW-DF2 missed our pass mark (0.2 eV and 25%, with differences under 50% off and 85% right in sign). RPBE met it. Trends between faces are barely tested. No measured case had a halogen, a precursor or a large ligand, or was on Mo or a silicide.", "A random 162 steps were searched again on PET-MAD alone, about three times as hard and from another seed. In rev-vdW-DF2 its top was over 0.1 eV lower (about 14% of a typical barrier) in 24, and that much higher in 11. Only 10 of the lower ones were converged saddles that lead to the products, and those were at most 0.5 eV lower.", "As a test of the program alone, VASP made r²SCAN+rVV10 single points on the same structures for 1099 steps of smaller fragments without spin. Its barriers differed from our DFT code's by a mean 0.004 eV (0.6% of their mean size), and by at most 0.03."], "outcome": "The top is a saddle that was converged on DFT's forces, with a negative curvature along its mode. DFT relaxations from its two sides gave the structures before and after it. Those could stop at 0.05 eV/Å, so either may be a shelf and no true minimum.", "top_above_the_reactants_eV": {"rev-vdW-DF2": 0.96, "r²SCAN+rVV10": 0.86, "optB88-vdW": 1.05, "RPBE": 1.05, "range": "0.19 eV, 19% of their mean size (0.19 eV without RPBE)"}, "reaction_energy_eV": {"rev-vdW-DF2": -0.06, "r²SCAN+rVV10": -0.22, "optB88-vdW": 0.02, "RPBE": 0.03, "range": "0.25 eV, of values near zero (0.24 eV without RPBE)", "signs": "too near zero to tell"}, "rates": {"about": "By transition-state theory, at kT/h over the highest in free energy of the top and the two sides, with no tunnelling, diffusion or count of equivalent paths. Where two fragments meet, a constant is per site, and is to be multiplied by both coverages. The adsorbate's atoms vibrate harmonically on a rigid slab, with imaginary modes and those under 50 cm⁻¹ raised to that, which understates the entropy of what is loosely bound.", "°C": [200, 300, 400], "forward": {"rev-vdW-DF2_zero_point_change_to_the_top_eV": -0.16, "rev-vdW-DF2_prefactor_over_the_top_at_300_°C_per_s": "1.1e+13", "log10_rate_constant_per_s": {"rev-vdW-DF2": [4.4, 6.0, 7.1], "r²SCAN+rVV10": [5.6, 7.0, 7.9], "optB88-vdW": [3.5, 5.2, 6.4], "RPBE": [3.5, 5.2, 6.5], "range": [2.1, 1.8, 1.5], "range_without_RPBE": [2.1, 1.8, 1.5]}}, "backward": {"rev-vdW-DF2_zero_point_change_to_the_top_eV": 0.0, "rev-vdW-DF2_prefactor_over_the_top_at_300_°C_per_s": "1.1e+13", "log10_rate_constant_per_s": {"rev-vdW-DF2": [2.1, 4.0, 5.4], "r²SCAN+rVV10": [1.5, 3.6, 5.0], "optB88-vdW": [2.0, 4.0, 5.3], "RPBE": [2.1, 4.1, 5.4], "range": [0.6, 0.5, 0.4], "range_without_RPBE": [0.6, 0.4, 0.4]}}}, "in_rev-vdW-DF2": {"apart": {"CH2C*": "C to 1 Al and 2 Rh; C to 1 Rh", "CHC*": "C to 1 Al and 2 Rh (×2)", "H*": "H to 1 Al and 2 Rh"}, "along_the_path": {"before": {"eV_against_the_top_on_the_structures_mesh": -1.07, "parting_C2–H4_Å": 1.1, "bonded": "C to 1 Al and 2 Rh; C to 1 Rh"}, "top": {"eV_against_the_top_on_the_structures_mesh": 0.0, "parting_C2–H4_Å": 1.51, "bonded": "C to 1 Al and 2 Rh; C to 2 Rh; H to 1 Rh"}, "after": {"eV_against_the_top_on_the_structures_mesh": -0.87, "parting_C2–H4_Å": 3.15, "bonded": "C to 1 Al and 2 Rh (×2); H to 2 Rh"}}, "at_the_top": {"bonds_to_the_slab_Å": {"C1–Al(s)": [1.92], "C1–Rh(s)": [2.14, 2.27], "C2–Rh(s)": [2.26, 2.31], "H4–Rh(s)": [1.68]}, "own_bonds_Å": {"C1–C2": 1.34, "C2–H3": 1.09}, "bader_charge_e": -1.02, "bader_charges_e": {"C1": -0.77, "C2": -0.33, "H3": 0.13, "H4": -0.05}, "work_function_eV": {"clean": 5.05, "with_it": 4.7}, "d_band_centre_of_the_bonded_atoms_when_clean_eV": -1.61, "largest_move_of_a_slab_atom_Å": 0.32, "wavenumbers_cm-1": "815i 198 273 282 413 431 558 718 987 1477 1716 3108", "structure_Å": "C1 0.00 0.00 1.29; C2 -0.93 0.87 1.70; H3 -1.44 1.08 2.64; H4 -0.54 2.30 1.42; Al(s) 1.28 -0.78 0.10; Rh(s) 0.16 1.83 -0.04; Rh(s) -1.57 -0.44 -0.10"}}, "run_times": ["a search for a fragment's poses with the learned potential PET-MAD (68 atoms): 75 s on 16 vCPUs (AMD EPYC).", "a search for a step's saddles with the learned potential PET-MAD (68 atoms): 458 s on 16 vCPUs (AMD EPYC).", "rev-vdW-DF2 search for a saddle and its ends in our DFT code, with the learned potential PET-MAD choosing the steps, 2 runs (68 atoms): 307 to 639 s each on 16 vCPUs (AMD EPYC, Intel Xeon).", "rev-vdW-DF2 relaxation of a slab in our DFT code (64 atoms): 21 s on 16 vCPUs (AMD EPYC).", "rev-vdW-DF2 single point on a slab in our DFT code, with a search for lower electronic states, 3 runs (64 to 68 atoms): 12 to 417 s each on 16 vCPUs (AMD EPYC, Intel Xeon).", "r²SCAN+rVV10 single point on a slab in our DFT code, with a search for lower electronic states, 2 runs (64 to 68 atoms): 55 to 67 s each on 16 vCPUs (AMD EPYC).", "optB88-vdW single point on a slab in our DFT code, with a search for lower electronic states, 2 runs (64 to 68 atoms): 19 to 24 s each on 16 vCPUs (AMD EPYC).", "RPBE single point on a slab in our DFT code, with a search for lower electronic states, 2 runs (64 to 68 atoms): 16 to 29 s each on 16 vCPUs (AMD EPYC).", "searches for saddles and their ends with a learned potential, and not DFT (68 atoms): 12 s on one shared H100.", "rev-vdW-DF2 force constants of an adsorbate by finite differences in our DFT code (68 atoms): 182 s on 16 vCPUs (AMD EPYC)."]}